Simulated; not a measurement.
{"formula": "Sc2Rh4InGa", "space_group": "P4/mmm", "property": "electron–phonon coupling and superconductivity", "method": {"name": "Harmonic phonons and their coupling to the electrons by linear response in r²SCAN, without spin–orbit coupling, and then the isotropic Eliashberg equations, with an assumed μ* of 0.13, the conventional value (arXiv:cond-mat/9604124), which we take at the phonons' root mean square energy", "program": "dft", "known_error": "In our tests on 39 superconductors it gave 0.3 to 5.5 times the measured transition temperature, and typically 1.3 times, on 20 its λ was typically 1.5 times the value inferred from experiment, and a few metals that hardly superconduct, or don't, got transitions of up to 12 K."}, "notes": ["The mesh of phonons stands for a supercell 13 Å wide. The electrons' smearing of 0.4 eV, with which the phonons were calculated, can hide a weak charge-density wave. For the sums over the Fermi surface, the phonons and their coupling were interpolated onto a much denser mesh.", "A transition temperature of zero means that none was found down to 0.1 K."], "caution": "Some of these results are doubtful; see the notes after them.", "structure": {"cell": {"a": 4.441, "c": 6.308}, "sites": [["Sc", "1a", 0, 0, 0], ["Sc", "1d", 0.5, 0.5, 0.5], ["Rh", "4i", 0, 0.5, 0.2405], ["In", "1b", 0, 0, 0.5], ["Ga", "1c", 0.5, 0.5, 0]], "relaxed_in": "r²SCAN", "starting_structure": "a calculated one from the Open Quantum Materials Database"}, "values": {"electron_phonon_coupling_lambda": 0.07, "lambda_by_the_element_that_moves": {"Sc": 0.01, "Rh": 0.04, "In": 0.01, "Ga": 0.01}, "three_lowest_branches_share_of_lambda_percent": 19, "most_strongly_coupled_share_of_the_zone_that_gives_half_of_lambda_percent": 29, "superconducting_temperature_K": 0.0, "superconducting_temperature_at_other_mu_star_K": {"0.10": 0, "0.16": 0}, "superconducting_temperature_anisotropic_K": 0.0, "sommerfeld_coefficient_with_phonon_enhancement_mJ_per_K2_per_mol_of_formula_units": 2.9, "states_of_both_spins_at_fermi_level_per_eV_per_atom": 0.14, "plasma_energy_eV": 3.0, "root_mean_square_fermi_speed_1e6_m_per_s": 0.61, "coupling_weighted_logarithmic_mean_phonon_energy_meV": 17, "coupling_weighted_root_mean_square_phonon_energy_meV": 20, "lambda_times_mean_square_phonon_energy_meV2": 30, "phonon_energy_below_which_half_of_lambda_lies_meV": 18, "highest_phonon_energy_meV": 37}, "ground_state": {"method": "r²SCAN", "program": "dft", "energy_above_hull_meV_per_atom": 10, "magnetic_order": "none"}, "notes_on_the_results": {"notes": ["With an eighth of the points on the mesh for the Fermi surface, λ comes out 2% lower. The full mesh's density of states is within 3% of the converged one. The phonons' own mesh wasn't refined. At q = (0.5, 0, 0), q = (0.5, 0, 0.5), q = (0.5, 0.5, 0) and q = (0.5, 0.5, 0.5) in the reciprocal axes of the cell that is given, where a distortion would double the primitive cell, the phonons are merely interpolated, so an instability there could be missed."]}, "run_times": {"this_property": ["r²SCAN single point, 2 runs (8 atoms): 17 s (72 k-points) and 43 s (720 k-points) on 4 vCPUs (Intel Xeon).", "r²SCAN relaxation (8 atoms, 294 k-points, 3 steps): 38 s on 4 vCPUs (Intel Xeon).", "r²SCAN DFPT electron–phonon coupling with its ground state, Boltzmann resistivity and Eliashberg equations (8 atoms, 486 k-points, 18-point q-mesh, 9,216-point fine k- and q-mesh): 11 min on 60 vCPUs (Intel Xeon).", "Together these used 11 vCPU-hours."]}}